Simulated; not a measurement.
{"formula": "Nd(IO3)3", "space_group": "P2_1/c", "property": "point defect", "of": {"defect": "Eu on Nd's site"}, "method": {"name": "r²SCAN supercell at one k-point, searched from several starting structures in PBEsol, corrected for its size, and set against HSE06's band edges", "program": "VASP 6.6.1, with our DFT code for the band edges and the permittivity, and pydefect 0.10.1 for the correction", "known_error": "Levels of a 4f shell weren't checked against measurement, but in r²SCAN Eu's lay 1.1 and 2.9 eV nearer the valence band, in two crystals, than an empirical model of spectra puts them; formation energies were 0.5 eV off for Schottky and Frenkel pairs, nearly all in halides, and a like calculation of neutral oxygen vacancies was 0.8 eV off."}, "notes": ["Charges from +2 to −2 were calculated, in a supercell of 104 atoms whose images lie 10.7 Å apart. There, at one mean-value k-point, away from Γ, VASP relaxed 19 defect structures with PBEsol, and then, with r²SCAN, the best at each charge that the defect held. A relaxation stops, often at its first step in the second functional, once it is predicted to gain under 4 meV more in the first or 8 meV in the second, and that gain is counted. One that runs out of steps may have up to 50 meV left. The size correction (after Kumagai and Oba) uses a static permittivity of 8.8 to 15.2 by axis.", "Where Eu has a partly filled d or f shell, its levels are less sure, since r²SCAN misplaces such a shell. Spin–orbit coupling is left out, though it is strong in the f shell of Eu.", "The remaining notes are on the crystal's structure and ground state.", "Nd is calculated as trivalent, with its 4f electrons held in the core, so their moment and levels are left out. Its PAW file is pslibrary's, regenerated with an added f projector that was set by agreement with VASP.", "The gap in r²SCAN is usually too narrow, but the 4f levels that are left out, above all Pr's and Tb's, can really lie inside a wide gap, and make the real one narrower still.", "The ground state's values with spin–orbit coupling are our DFT code's without it, plus the changes that VASP finds in r²SCAN, since our DFT code can't add it with our PAW files that hold 4f electrons in the core."], "caution": "Some of these results are doubtful; see the notes after them.", "structure": {"cell": {"a": 8.866, "b": 5.947, "c": 16.839, "beta": 114.56}, "sites": [["Nd", "4e", 0.1396, 0.2313, 0.0996], ["I", "4e", 0.0703, 0.1863, 0.3507], ["I", "4e", 0.3591, 0.6393, 0.5225], ["I", "4e", 0.4168, 0.5916, 0.801], ["O", "4e", 0.0609, 0.0528, 0.703], ["O", "4e", 0.0931, 0.0894, 0.458], ["O", "4e", 0.0952, 0.609, 0.67], ["O", "4e", 0.1349, 0.5975, 0.4911], ["O", "4e", 0.3338, 0.5892, 0.8829], ["O", "4e", 0.3428, 0.1834, 0.2548], ["O", "4e", 0.3595, 0.0859, 0.9471], ["O", "4e", 0.3702, 0.5003, 0.1329], ["O", "4e", 0.4028, 0.0304, 0.1194]], "relaxed_in": "r²SCAN", "starting_structure": "a calculated one from the Materials Project"}, "values": {"host_band_gap_eV": 4.91, "stable_charges": [0, -1], "transition_levels": [{"charges": "0/-1", "above_valence_band_eV": 3.21, "below_conduction_band_eV": 1.7}], "formation_energy_with_fermi_level_at_valence_band_top_eV": {"+2": 0.5, "0": 0.31, "-1": 3.52, "-2": 8.58}, "formation_energy_with_fermi_level_in_mid_gap_eV": 0.31, "growth_for_these_energies": {"chemical_potentials_from_elements_at_0_K_eV": {"Eu": -8.34, "Nd": -9.66}, "in_equilibrium_with": ["I₂ gas at 1000 K and 1 bar", "solid Nd₃IO₈ (structure by analogy)", "solid Eu₂IO₆ (structure by analogy)"]}, "unpaired_electrons_outside_4f_shells": {"0": 6, "-1": 7}, "capture_of_a_carrier": {"charge_before": -1, "captures": "hole", "zero_phonon_line_eV": 3.21, "relaxation_energy_eV": 0.48, "mean_phonon_energy_meV": 55, "huang_rhys_factor": 8.7, "classical_barrier_to_nonradiative_capture_eV": 3.85, "emission_peak_if_radiative_eV": 2.73, "emission_width_at_300_K_eV": 0.43}}, "ground_state": {"method": "r²SCAN", "program": "our DFT code", "energy_above_hull_meV_per_atom": 0, "magnetic_order_without_4f_moments": "none"}, "notes_on_the_results": {"notes": ["Aligned by the mean electrostatic potential, HSE06's valence-band top lies 0.66 eV below r²SCAN's, and its conduction-band bottom 0.35 eV above r²SCAN's, whose gap is 3.90 eV with the supercell's settings. These values leave out spin–orbit coupling, which narrows the ground state's gap by 0.09 eV. The 4f electrons of Nd are held in the core, so any band edge, level or trapping that they would bring is left out. Unless it is said below, a deep level stays put while those edges move, so its depth changes by that edge's shift.", "No positive state was found to be stable in the gap (though the crossing (+2/0) lies only 0.09 eV inside the valence band).", "At a charge of 0, with six unpaired electrons and 97% of the atoms' spin on one Eu, it has 9 O at 2.37 to 2.85 Å, where Nd had 9 O at 2.41 to 2.84 Å. At a charge of −1, with seven unpaired electrons and 96% of the atoms' spin on one Eu, it has 9 O at 2.44 to 2.83 Å, where Nd had 9 O at 2.41 to 2.84 Å.", "By these energies the crystal can't form from I₂ and O₂ at 1000 K and 1 bar (−1.06 eV for I and −1.10 eV for O), so the growth that needs the least of those gases is taken, whether or not it is the best. The competing phases have Nd only as trivalent, so a real phase with another valence could raise the defect's least cost.", "At a charge of −1 the defect can capture a hole from the valence-band top, which frees 3.21 eV. The atoms then move, by 2.1 amu^½ Å in mass-weighted distance, and give 0.48 eV to phonons, so the emission peaks at 2.73 eV. Of that relaxation, 0.23 eV is the correction for the cell's size, mostly for the ions' polarisation beyond it. The motion and its forces are only those within the cell. By the forces that set off that motion, the phonons' mean energy is 55 meV, and so the Huang–Rhys factor is 8.7. That makes the band 0.38 eV wide at half its height in the cold, and 0.43 eV at 300 K. The two states' parabolas cross 3.9 eV up, which is the classical barrier to capture without light. Any error in HSE06's gap passes into these energies. Stiff modes rule the phonons' mean energy, so the Huang–Rhys factor is a lower bound. This isn't the light of a transition within Eu's own d or f shells, which wasn't calculated. The hole is taken from its band's edge, though by this method it first traps itself in this crystal, by 0.54 eV, which would lower the zero-phonon line by as much. In our tests in GaN, this method's emission peaks were 0.15 to 0.9 eV too low.", "With the Fermi level less than 1.38 eV below the conduction-band bottom its energy is below zero, so it would form until it had pushed the Fermi level back.", "At a charge of −2, where it isn't stable, the last carriers may be the band's own, which only so small a cell holds near the defect. Each charge's spin was set by Hund's rule. An electron that might trap itself beside it wasn't sought. Only the nearest neighbours are listed, so longer bonds may be left out. HSE06 often makes so wide a gap too narrow, by a few tenths of an eV or, in the widest, by over 2 eV, so levels may lie further from one edge or both than is given, and one just inside the true gap may be missed. The edges' error also passes into the formation energies of charged states, and of those with a shallow or localised carrier."]}, "run_times": {"this_property": ["Our DFT code, r²SCAN single point (52 atoms, 12 k-points): 10 s on 16 vCPUs (AMD EPYC).", "Our DFT code, HSE06 single point with band energies (52 atoms, 8 k-points, bands at 2 k-points): 5.0 min on 32 vCPUs (Intel Xeon).", "Our DFT code, r²SCAN single point with band energies (52 atoms, 30 k-points, bands at 4 k-points): 18 s on 16 vCPUs (Intel Xeon).", "Our DFT code, r²SCAN DFPT Γ-point phonons, permittivity and Born charges with their ground state (52 atoms, 12 k-points, 48-point k-mesh for the field's response in a reduced basis): 86 min on 16 vCPUs (AMD EPYC).", "pydefect, finite-size charge corrections, 20 runs: 2 to 5 s each on 4 vCPUs, summing to 55 s.", "Its runs, timed or not, include those on the perfect crystal, and any on an element, but not those behind its hull of competing phases."]}}